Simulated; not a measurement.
{"material": "amorphous Hf₆₂Al₃₈ oxide", "nominal_atomic_percent": {"Al": 13.52, "Hf": 22.06, "O": 64.41}, "how_its_cells_were_made": "The learned potential PET-MAD-S 1.6 cooled 6 melts of about 103 atoms (starting temperature 3900 to 4400 K) at 87 to 97 K/ps, with its pressure corrected to DFT's, to 45% of their starting temperature, and then to 300 K in a few ps. VASP, in r²SCAN+rVV10 without spin, then relaxed each glass's atoms and volume at 0 K. Springs kept the hot anions from pairing. So fast a quench leaves more disorder than a real glass has, and the composition may really crystallise or unmix.", "cell": "Number 4 of 6. One cell's values scatter about the glass's.", "atoms_in_the_cell": {"Al": 14, "Hf": 22, "O": 65}, "structure": {"method": "A learned potential's quench, last relaxed in r²SCAN+rVV10 by our DFT code.", "cubic_cell_side_angstrom": 10.581, "positions_angstrom": {"Al": [[2.92, 4.86, 9.46], [8.14, 2.17, 5.01], [5.45, 2.39, 3.26], [3.94, 10.28, 1.7], [7.85, 4.84, 6.74], [10.51, 3.33, 3.59], [10.39, 6.29, 2.01], [4.91, 0.59, 6.89], [2.77, 1.37, 4.73], [1.12, 1.43, 2.0], [5.87, 10.47, 4.48], [9.31, 10.02, 3.88], [2.97, 0.18, 9.3], [9.05, 6.15, 9.33]], "Hf": [[0.28, 0.78, 6.48], [8.45, 2.75, 1.21], [7.55, 7.02, 1.24], [1.61, 9.13, 3.56], [6.04, 7.95, 6.21], [2.51, 4.13, 2.18], [8.51, 2.66, 8.48], [5.12, 2.44, 0.1], [1.05, 2.24, 9.64], [1.17, 3.83, 6.64], [8.17, 9.68, 7.89], [5.19, 9.01, 9.77], [4.81, 3.81, 5.86], [5.46, 5.91, 8.97], [10.08, 9.74, 0.66], [0.7, 8.7, 8.49], [6.97, 10.36, 1.58], [7.6, 5.09, 3.5], [2.61, 7.45, 0.81], [4.48, 7.2, 3.54], [9.8, 7.29, 5.97], [2.75, 6.63, 6.34]], "O": [[6.97, 9.76, 9.38], [1.0, 7.6, 2.22], [8.45, 5.78, 5.4], [10.19, 8.53, 4.44], [7.6, 10.05, 3.51], [3.25, 1.82, 9.79], [4.17, 0.26, 5.34], [3.48, 8.62, 2.37], [4.58, 4.29, 9.9], [8.51, 8.76, 1.39], [2.62, 7.78, 4.68], [1.69, 3.96, 8.68], [4.39, 7.11, 10.32], [3.59, 5.78, 8.1], [10.57, 2.41, 7.79], [0.87, 0.65, 0.37], [7.96, 7.98, 6.62], [5.19, 0.29, 2.85], [5.56, 8.7, 4.43], [2.3, 8.08, 7.59], [6.34, 10.05, 6.49], [6.24, 6.51, 2.78], [3.35, 5.96, 2.48], [1.02, 8.37, 10.42], [2.01, 2.02, 6.26], [4.04, 2.62, 4.39], [0.79, 5.98, 6.19], [6.05, 8.58, 1.06], [9.95, 7.14, 8.16], [6.19, 5.2, 7.17], [9.61, 6.32, 0.39], [1.66, 2.56, 3.46], [10.2, 9.37, 6.83], [2.18, 5.53, 0.32], [5.19, 0.37, 0.4], [10.4, 3.32, 5.33], [7.87, 3.13, 6.48], [5.99, 4.12, 4.21], [2.5, 0.33, 2.55], [9.35, 0.83, 5.01], [8.88, 6.58, 2.86], [5.03, 2.33, 7.11], [5.41, 7.81, 8.06], [8.65, 0.92, 7.55], [6.61, 2.08, 1.82], [1.46, 0.02, 4.98], [0.53, 4.84, 2.76], [7.72, 4.68, 1.5], [4.3, 3.06, 1.85], [8.77, 4.77, 8.24], [8.55, 3.31, 3.66], [10.12, 2.27, 2.2], [2.93, 4.55, 5.89], [4.72, 6.49, 5.47], [7.02, 2.68, 9.84], [9.7, 2.89, 10.13], [3.27, 9.53, 0.03], [4.32, 10.32, 8.31], [9.57, 9.6, 9.34], [8.59, 0.67, 0.79], [1.42, 0.2, 8.42], [10.58, 10.29, 2.65], [6.53, 1.59, 4.59], [1.66, 2.97, 0.87], [7.3, 6.54, 9.77]]}}, "density": {"method": "The volume that VASP's r²SCAN+rVV10 gave after the learned potential's quench.", "known_error": "It was 4% from the measured density (root mean square) in 45 oxide glasses and dense films.", "g_per_cm3": 7.49}, "thermal_conductivity": {"method": "Calculated by the harmonic theory of Allen and Feldman, in r²SCAN+rVV10 without spin, by our plane-wave PAW DFT code. That relaxed the cell's atoms again at its volume, to 0.003 eV/Å, and found its force constants by perturbation theory, at 500 eV and Γ. They were interpolated to 4×4×4 wavevectors, with the long-ranged forces of the Born charges. A mode's diffusivity sums its couplings to the others by the heat flux, and we gave that sum's delta function a Gaussian's standard deviation of 1.2 meV, which is four spacings of the lower half of the modes. The modes have Bose–Einstein statistics, and the structure is frozen at every temperature. Anharmonicity, the long free paths of sound waves, any electrons' heat and a film's interfaces are left out.", "known_error": "It usually reads low, and it failed its check on films. For about 55 bulk oxide glasses at room temperature, it gave a median 0.8 of the measured value, and 0.65 to 1.1 for eight in ten. About a quarter of those were measured as diffusivities, which we multiplied by our own heat capacities. For 19 oxide and nitride films the median was 0.8 too, but that range was 0.5 to 1.6, and it predicted the changes between one laboratory's films no better than assuming none. In–Zn and In–Ga–Zn oxides read 0.45 to 0.75, and no oxide of Hf or Zr could be checked. Other temperatures are nearly unchecked, and the cold values can be much lower still, as Si₃N₄'s was at 100 K.", "cautions": ["Some of these results are doubtful; see the notes after them."], "at_300_k_w_per_m_k": 0.905, "along_x_y_and_z_at_300_k_w_per_m_k": [0.917, 0.904, 0.893], "by_temperature_w_per_m_k": {"100 K": 0.405, "150 K": 0.582, "200 K": 0.721, "250 K": 0.827, "300 K": 0.905, "400 K": 1.01, "500 K": 1.07, "600 K": 1.1}, "notes_on_the_results": {"cautions": ["In this cell, some interpolated modes away from Γ are imaginary, and are left out."]}}, "dielectric_response": {"method": "Perturbation theory in r²SCAN+rVV10 by our DFT code, on a shifted 2×2×2 mesh, with the ions' part from the harmonic modes at Γ. One soft mode can dominate that part in a cell.", "known_error": "These weren't themselves checked against measurements. In 356 oxide cells both constants were a median 2% above those of a method in VASP, whose static constant erred by about 25% against measured oxides. That one was 1.6 to 1.8 times too high for five of nine films with much La or Zr, and only 0.4 to 0.6 of the four highest measured constants, those of Nb₂O₅, SrTa₂O₆, LaLuO₃ and a bismuth borate.", "electronic_dielectric_constant": 3.87, "static_dielectric_constant": 18.3, "mean_born_charges_e": {"Al": 2.96, "Hf": 4.93, "O": -2.31}}, "run_times": ["r²SCAN+rVV10 relaxation, perturbation theory with a field and Allen–Feldman sums in our DFT code (101 atoms): 1,157 s on 16 vCPUs (AMD EPYC)."]}